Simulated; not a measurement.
{"formula": "Ag3Au2Bi2", "space_group": "C2/m", "property": "electric field gradients and quadrupole couplings", "method": {"name": "r²SCAN", "program": "dft", "known_error": "These runs use's own PAW data, which differ from the ground state's."}, "notes": ["Spin–orbit coupling is left out, which can move the gradients at and beside Au and Bi. In our tests it moved some heavy elements' by next to nothing, and Bi's in Bi₂Se₃ by over half."], "caution": "Some of these results are doubtful; see the notes after them.", "values": {"sites": {"Ag1": {"Vzz_1e21_V_per_m2": 6.95, "asymmetry": 0.31}, "Ag2": {"Vzz_1e21_V_per_m2": -3.18, "asymmetry": 0.43}, "Au": {"Vzz_1e21_V_per_m2": 6.13, "asymmetry": 0.83, "isotope": "197Au", "quadrupole_coupling_size_MHz": 81.1, "highest_NQR_line_MHz": 45.0}, "Bi": {"Vzz_1e21_V_per_m2": 10.7, "asymmetry": 0.98, "isotope": "209Bi", "quadrupole_coupling_size_MHz": 109, "highest_NQR_line_MHz": 16.7}}}, "structure": {"cell": {"a": 10.499, "b": 4.279, "c": 7.168, "beta": 110.38}, "sites": [["Ag", "2a", 0, 0, 0], ["Ag", "4i", 0.1156, 0, 0.4322], ["Au", "4i", 0.3354, 0, 0.7987], ["Bi", "4i", 0.3723, 0, 0.2422]], "relaxed_in": "r²SCAN", "starting_structure": "a calculated one from the Alexandria database"}, "ground_state": {"method": "r²SCAN", "program": "dft", "energy_above_hull_meV_per_atom": 107, "magnetic_order": "none"}, "notes_on_the_results": {"notes": ["The gradients are for atoms at rest. Vzz is the tensor's principal value of largest size. A coupling is the size of eQVzz/h, for the isotope's tabulated quadrupole moment Q (Stone, IAEA, INDC(NDS)-0833, 2021, and for Bi arXiv:2503.19488). A site's number counts its element's sites in the structure's order.", "By Löwdin's projections in the DFT code, Bi's p orbital along the axis of Vzz holds 1.13 electrons, and the two across it 1.15 each on average. These counts move charge from anions to cations, so they compare only between sites with like neighbours, and to about 0.03 electron. In our tests an imbalance of under 0.2 electron followed the gradient poorly.", "The gradient at Au is less sure than the known error says. Those of linear gold(I) were 11 to 38% too small, and those of square-planar gold(III) up to 1.9 mm/s off, most of all where the measured one is near zero.", "At Ag1, Ag2 and Au, a coarser mesh of k-points may change the gradient by up to a quarter, or by 0.04 × 10²¹ V/m² where it is small.", "Where the asymmetry is near 1, Vzz's sign and axis say little."]}, "run_times": {"this_property": ["r²SCAN single point with electric field gradients (7 atoms, 2,800 k-points): 49 s on 16 vCPUs (Intel Xeon).", "r²SCAN single point with electric field gradients on a coarser k-mesh as a check (7 atoms, 1,323 k-points): 2.2 min on 4 vCPUs (Intel Xeon).", "r²SCAN single point (7 atoms, 576 k-points): 45 s on 4 vCPUs (AMD EPYC).", "Together these used 25 vCPU-minutes."]}}